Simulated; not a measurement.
{"formula": "RbLiMnTe2", "space_group": "I-4m2", "property": "magnetic ground state among collinear orders", "method": {"name": "r²SCAN+rVV10", "program": "dft", "known_error": "On insulators without a U in our tests, it told rightly whether a magnet has a net moment or is an antiferromagnet in 124 of 135, missed measured ordered moments by 0.4 μB on average, and gave an order to 9 of 22 that really have none. Its competing phases and elements may have used any of our builds. Put on one zero, their energies agreed within 0.13 meV per atom in nine of ten, but about one magnetic run in fifty ended in another state."}, "notes": ["The moments are spins alone, and a site's is that within a sphere whose radius is about 0.4 of its atom's shortest bond.", "The values with spin–orbit coupling rest on a further run, with no atom moved and the spins started along c. All the others leave it out.", "Without a U, the gap in r²SCAN+rVV10 of a compound with moments on an open d shell can be several times too narrow."], "caution": "Some of these results are doubtful; see the notes after them.", "values": {"magnetic_order": "antiferromagnetic", "kind_of_order_is_decided_in_this_method": true, "net_moment_μB_per_formula_unit": 0.0, "site_moments_μB": {"Mn": [4.31, -4.31]}, "with_spin_orbit": {"sizes_of_spin_moments_μB": {"Mn": 4.3}}, "without_it_on_the_same_k_points": {"sizes_of_spin_moments_μB": {"Mn": 4.31}}, "list_of_orders": [{"order": "the ground state's order (spins opposed in all of the Mn–Mn pairs at 4.51 Å and half at 8.15 Å)", "energy_meV_per_magnetic_atom": -82}, {"order": "spins opposed in half of the Mn–Mn pairs at 4.51 Å and half at 8.15 Å", "energy_meV_per_magnetic_atom": -42}, {"order": "spins opposed in none of the Mn–Mn pairs at 4.51 Å and all at 8.15 Å", "energy_meV_per_magnetic_atom": -4.7}, {"order": "parallel spins", "energy_meV_per_magnetic_atom": 0}]}, "structure": {"cell": {"a": 4.481, "c": 14.982}, "sites": [["Rb", "2a", 0, 0, 0], ["Li", "2c", 0, 0.5, 0.25], ["Mn", "2d", 0, 0.5, 0.75], ["Te", "4e", 0, 0, 0.3563]], "relaxed_in": "r²SCAN+rVV10", "starting_structure": "a calculated one, made by putting other elements into a structure from the Materials Project or the Crystallography Open Database and relaxing it with the learned potential PET-OMat"}, "ground_state": {"method": "r²SCAN+rVV10", "program": "dft", "energy_above_hull_meV_per_atom": 0}, "notes_on_the_results": {"notes": ["By their coarse meshes of k-points, the list's energies can be several meV off.", "Spins are opposed in all of the Mn–Mn pairs at 4.48 Å and in none at 6.34 Å. The spins form alternating (110) layers, 3.2 Å apart.", "This is the lowest state found from four collinear starts. The list's distances and energies, per Mn, are from rougher runs with fewer k-points, on the structure relaxed from parallel spins. With the two compared states relaxed and with the full k-points, this state lies 85 meV per Mn below parallel spins."]}}